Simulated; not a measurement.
{"kind": "a ferroelectric domain wall's energy and its barrier to moving", "material": "MgS", "phase": "wurtzite (P6₃mc), whose non-polar parent has flat hexagonal layers. That phase is assumed, and needn't be the stable one, nor switch in practice", "condition": "a bulk crystal strained across its polar axis, by −3% in both directions, with c relaxed, as in a film", "wall": "180° wall on (21-30), an IDB* with a kink every 2½ cells, whose step moves those kinks", "method": "Plane-wave PAW DFT at 0 K, with no applied field and no zero-point energy, in our DFT code, whose builds are named with the runs below. The main method is r²SCAN+rVV10, on whose forces the structures were relaxed. The periodic cell has 108 sites and two walls, and is 34 Å long. Its first two vectors are the single domain's, and its third was free, under that domain's own stress, so that the energies are enthalpies. The two domains were joined at a plane and relaxed, from 3 starts. The learned potential PET-MAD then relaxed 15 shaken or shifted copies of one wall, and DFT tried 1 of the other forms that it found. The step is a climbing elastic band of 7 images, on which one wall moves by 1.28 Å to its next like place, everywhere at once. PET-MAD relaxed 4 starting paths, and DFT 1 of them, with steps that the potential proposed. All that was done again in r²SCAN and PBEsol, each from its own relaxed crystal. The values in LDA and HSE06 are single points on the main method's structures, stretched to each one's own lattice, which tend to agree better than separate relaxations would. Our DFT code's energies are on a 3×2×1 k-mesh through Γ, where the relaxations had it shifted, at a cutoff of 330 eV (300 in HSE06). Its search for lower electronic states was on for each of those points, which were closed shells, without spin. A real wall moves far more easily, by small nuclei and with the help of heat.", "numerical_checks": "In a few early wurtzites and PbTiO₃, VASP's wall energies and barriers on the same structures lay within 3% of these. In 19 walls a search three times as wide changed no energy by over 0.1%, and lowered no barrier by over 3.4 mJ/m² (7%). In short cells of 17 wurtzites and PbTiO₃ the RPA's wall energies lay 3 to 14% over r²SCAN's, and its barriers within 9%. In AgI, CuI and CuBr its energies were 25 to 290% higher, and its barriers up to 41%. In nine fluorites its energies lay within 3%, but for the Pbca wall's, which were about 10 mJ/m² (35 to 71%) lower, and its barriers were up to 54% higher. In longer cells GaN's values moved by under 1%, and the energy and barrier of PbTiO₃'s 90° wall by 1.5 and 11%.", "series": ["The 180° wall on (21-30), an IDB* with a kink every 2½ cells, whose step moves those kinks, in bulk MgS that is strained across its polar axis, changing the biaxial strain"], "lab_check": "No measured barrier or binding energy was found, nor any directly measured wall energy, so those are unchecked. The main method met five of six marks on walls' structure and gap, which were set beforehand. At GaN's (10-10) wall one domain's Ga layers lie 7.5 pm along c from the other's N layers, against a measured 8 ± 1 (7% less), and the wall expands by 4.7 pm, against 0 ± 4, which is the miss (1.7% of the planes' spacing; Labat et al., doi:10.1021/acsnano.5b03857). That plane is lower than (11-20), as is seen. The gap there is unchanged within 0.4%, where luminescence suggests a fall of 0.55% (arXiv:1607.04036). That met its mark only barely, so small changes of a gap shouldn't be trusted. In GaN with 31% Sc, the steps between facing columns are 2% larger for the metals, and 15% smaller for N, than those imaged in a film that its authors modelled at that share (arXiv:2312.08645).", "wall_energy_mJ_per_m2": {"r²SCAN+rVV10": 133.1, "r²SCAN": 121.2, "PBEsol": 117.6, "LDA": 130.7, "HSE06": 111.4}, "barrier_to_one_step_mJ_per_m2": {"r²SCAN+rVV10": 96.0, "r²SCAN": 94.7, "PBEsol": 88.5, "LDA": 94.1, "HSE06": 92.3}, "agreement": "The methods agree on the sign of the wall's energy, and span 16% of the largest value. The methods agree on the sign of the barrier, and span 8% of the largest value.", "frame": "The wall lies in the xy plane, with the domain A above it and B below, and a step moves it upwards, so that B grows. From the non-polar parent, A's cations are shifted against its anions towards +x, and B's towards −x, and at a 90° wall both towards +z as well. A row is a line of atoms along x.", "in_r²SCAN+rVV10": {"single_domain": {"lattice_Å": {"a": 3.898, "c": 6.619}, "tensile_stress_GPa": {"a": -3.2, "c": 0.0}, "change_of_polarisation_as_the_wall_passes_by_Berry_phases_µC_per_cm2": 123.0}, "expansion_across_the_wall_pm": 9, "offset_of_A's_cation_lattice_from_B's_along_x_and_y_pm": [114, -1], "rows_across_the_wall": {"columns": "element, height above the wall (Å), shift along x (Å) from the middle of its three anions in the basal plane and the two along c", "rows": ["Mg -8.1 -0.871", "Mg -7.2 -0.872", "Mg -6.8 -0.871", "Mg -6.0 -0.870", "Mg -5.5 -0.875", "Mg -4.7 -0.873", "Mg -4.3 -0.876", "Mg -3.4 -0.872", "Mg -3.0 -0.874", "Mg -2.1 -0.870", "Mg -1.7 -0.752", "Mg -0.9 -0.745", "Mg -0.4 -0.750", "Mg 0.4 0.750", "Mg 0.9 0.745", "Mg 1.7 0.752", "Mg 2.1 0.870", "Mg 3.0 0.874", "Mg 3.4 0.872", "Mg 4.3 0.876", "Mg 4.7 0.873", "Mg 5.5 0.875", "Mg 6.0 0.870", "Mg 6.8 0.872", "Mg 7.2 0.871", "Mg 8.1 0.871", "Mg 8.5 0.872"]}, "bonds_and_charges": {"about": "An ion's neighbours are the counter-ions within 1.27 times the mean of its three shortest bonds.", "in_a_domain": {"Mg": {"ions_by_number_of_neighbours": {"4": 2}, "shortest_mean_longest_bond_Å": [2.413, 2.419, 2.438], "least_and_most_Bader_charge": [1.68, 1.68]}, "S": {"least_and_most_Bader_charge": [-1.68, -1.68]}}, "within_2.9_Å_of_the_wall": {"Mg": {"ions_by_number_of_neighbours": {"4": 8}, "shortest_mean_longest_bond_Å": [2.385, 2.412, 2.454], "least_and_most_Bader_charge": [1.68, 1.68]}, "S": {"least_and_most_Bader_charge": [-1.68, -1.68]}}, "the_same_at_the_top_of_the_step": {"Mg": {"ions_by_number_of_neighbours": {"3": 1, "4": 8}, "shortest_mean_longest_bond_Å": [2.359, 2.407, 2.49], "least_and_most_Bader_charge": [1.68, 1.68]}, "S": {"least_and_most_Bader_charge": [-1.68, -1.67]}}}, "step": {"wall's_area_in_the_cell_Å2": 68.3, "images'_energies_meV": [0, 209, 409, 328, 214, 328, 409, 210, 0], "share_of_the_step's_dipole_by_formal_charges": [0.0, 0.12, 0.29, 0.39, 0.5, 0.61, 0.71, 0.88, 1.0], "furthest_move": "Mg, by 1.13 Å", "order": "The cell's 2 moving rows go one after another.", "field_that_would_tilt_every_image_below_the_start_to_first_order_MV_per_cm": 25.0}}, "in_r²SCAN": {"lattice_Å": {"a": 3.907, "c": 6.633}, "tensile_stress_GPa": {"a": -3.2, "c": 0.0}, "change_of_polarisation_as_the_wall_passes_by_Berry_phases_µC_per_cm2": 122.1}, "in_PBEsol": {"lattice_Å": {"a": 3.905, "c": 6.619}, "tensile_stress_GPa": {"a": -2.9, "c": 0.0}, "change_of_polarisation_as_the_wall_passes_by_Berry_phases_µC_per_cm2": 122.0}, "band_edges": {"about": "On the k-mesh, with the potentials lined up in the middles of the domains.", "r²SCAN+rVV10": {"gap_of_a_single_domain_eV": 4.215, "gap_of_the_cell_with_walls_eV": 4.261, "shifts_of_its_valence_and_conduction_edges_eV": [-0.02, 0.03]}, "HSE06": {"gap_of_a_single_domain_eV": 4.634, "gap_of_the_cell_with_walls_eV": 4.686, "shifts_of_its_valence_and_conduction_edges_eV": [-0.02, 0.03]}}, "structure_in_r²SCAN+rVV10": {"about": "The atoms within 5.5 Å of the plane where the domains were joined, in Å.", "cell": [[6.619, 0.0, 0.0], [0.0, 10.312, 0.0], [-0.001, 3.658, 34.627]], "atoms": ["Mg -0.577 6.641 -4.723", "S 3.605 6.626 -4.725", "Mg 2.730 8.833 -4.296", "S 0.293 8.846 -4.280", "Mg -0.574 2.966 -3.445", "S 3.616 2.951 -3.462", "Mg 2.735 5.147 -3.024", "S 0.305 5.167 -3.024", "Mg -0.576 9.589 -2.144", "S 3.617 9.566 -2.170", "Mg 2.732 1.453 -1.811", "S 0.278 1.480 -1.770", "Mg -0.572 5.938 -0.925", "S 3.595 5.900 -0.915", "Mg 2.734 8.084 -0.498", "S 0.284 8.116 -0.461", "Mg 0.562 2.224 0.503", "S 3.012 2.194 0.466", "Mg 3.869 4.372 0.925", "S -0.299 4.410 0.916", "Mg 0.564 8.856 1.816", "S 3.018 8.829 1.775", "Mg 3.872 0.720 2.149", "S -0.321 0.743 2.176", "Mg 0.561 5.163 3.023", "S 2.991 5.143 3.024", "Mg 3.870 7.343 3.450", "S -0.319 7.359 3.468", "Mg 0.566 1.476 4.300", "S 3.004 1.463 4.285", "Mg 3.873 3.670 4.722", "S -0.308 3.684 4.725"]}, "run_times": ["r²SCAN+rVV10 relaxation of the unit cell in our DFT code, with starts or steps proposed by the learned potential PET-MAD, and its Berry phases, 2 runs (4 atoms): 19 to 68 s each on 8 vCPUs (AMD EPYC, Intel Xeon).", "r²SCAN+rVV10 relaxations and elastic bands of a clean wall in our DFT code, with starts or steps proposed by the learned potential PET-MAD (108 atoms): 703 s on 16 vCPUs (AMD EPYC).", "r²SCAN+rVV10 single points in our DFT code, with a search for lower electronic states (108 atoms): 142 s on 16 vCPUs (Intel Xeon).", "LDA relaxation of the unit cell in our DFT code, with starts or steps proposed by the learned potential PET-MAD, and its Berry phases, 2 runs (4 atoms): 21 to 78 s each on 8 vCPUs (AMD EPYC, Intel Xeon).", "LDA single points in our DFT code, with a search for lower electronic states (108 atoms): 40 s on 16 vCPUs (AMD EPYC).", "HSE06 relaxation of the unit cell in our DFT code, with starts or steps proposed by the learned potential PET-MAD, 2 runs (4 atoms): 16 to 26 s each on 8 vCPUs (AMD EPYC).", "HSE06 single points in our DFT code, with a search for lower electronic states (108 atoms): 1,071 s on 16 vCPUs (Intel Xeon).", "r²SCAN relaxation of the unit cell in our DFT code, with starts or steps proposed by the learned potential PET-MAD, and its Berry phases, 2 runs (4 atoms): 30 to 74 s each on 8 vCPUs (AMD EPYC, Intel Xeon).", "r²SCAN relaxations and elastic bands of a clean wall in our DFT code, with starts or steps proposed by the learned potential PET-MAD (108 atoms): 1,198 s on 16 vCPUs (AMD EPYC 9755).", "r²SCAN single points in our DFT code, with a search for lower electronic states (108 atoms): 106 s on 16 vCPUs (Intel Xeon).", "PBEsol relaxation of the unit cell in our DFT code, with starts or steps proposed by the learned potential PET-MAD, and its Berry phases, 2 runs (4 atoms): 31 to 214 s each on 8 vCPUs (AMD EPYC, Intel Xeon).", "PBEsol relaxations and elastic bands of a clean wall in our DFT code, with starts or steps proposed by the learned potential PET-MAD (108 atoms): 709 s on 16 vCPUs (Intel Xeon).", "PBEsol single points in our DFT code, with a search for lower electronic states (108 atoms): 42 s on 16 vCPUs (AMD EPYC)."]}